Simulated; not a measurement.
{"series": "CO2* → CO* + O* on NiAl(110)", "what_changes": "the layer that covers the face", "about": "These values are gathered from the members' own records, and the series may have further members that aren't given here. A pair of members is compared in the methods that have both. The methods disagree on it if two put it in opposite orders, each by more than any stated margin, and it's otherwise too close to tell if one is within that margin. Signs are counted likewise. A percentage is null where the mean size is within the margin. Agreement between methods doesn't show that they're right.", "quantities": [{"quantity": "the top above the free molecule, in eV", "methods_and_checks": ["Plane-wave PAW DFT. rev-vdW-DF2 made the structures and vibrations, from starts that learned potentials proposed, and r²SCAN+rVV10, optB88-vdW and RPBE are single points on those structures. optB88-vdW is close kin to rev-vdW-DF2, so their agreement shows little. RPBE has no dispersion, so it binds large fragments too weakly, to the slab and to each other. A star marks what is adsorbed. Energies are electronic, with no zero-point energy unless they say so. PET-MAD ran with D3 dispersion. A covered cell keeps its whole layer, and no barrier to getting through that is counted. Against 15 barriers of small molecules on Ru, Rh, Ir and NiAl, derived from measurements (three are those of functionals that match molecular beams, one of them RPBE), the mean absolute error was 0.41 eV (46% of the mean size) in rev-vdW-DF2, 0.50 (55%) in r²SCAN+rVV10, 0.35 (39%) in optB88-vdW and 0.16 (18%) in RPBE. On average rev-vdW-DF2 put the 7 from the gas 0.56 eV (77%) too low, the 5 splittings on the surface 0.29 eV (31%) too low and the 3 recombinations 0.28 eV (22%) too high. In rev-vdW-DF2, 29 differences between them of over 0.2 eV (0.87 on average) were 58% off, and 86% had the right sign. So rev-vdW-DF2 missed our pass mark (0.2 eV and 25%, with differences under 50% off and 85% right in sign). RPBE met it. Trends between faces are barely tested. No measured case had a halogen, a precursor or a large ligand, or was on Mo or a silicide. That check is of clean faces. Among spectators only two values were checked, water's binding among O on Ru and CO's barrier to burning among O on Rh (with 0.44 of a layer, against the measured 0.5), and the mean absolute error was 0.18 eV (20% of the mean size) in rev-vdW-DF2, 0.33 (37%) in r²SCAN+rVV10, 0.18 (21%) in optB88-vdW and 0.27 (30%) in RPBE. These are too few for a pass."], "members": [{"member": "none", "rev-vdW-DF2": -0.03, "r²SCAN+rVV10": -0.15, "optB88-vdW": -0.1, "RPBE": 0.78}, {"member": "CO*, 4 in the cell, or 4.3 a nm²", "note": "The saddle's mode hardly changes the reacting O–C distance, so it's mainly another motion, such as a turn, a slide or an approach to the slab. Its own record lists doubts.", "rev-vdW-DF2": -0.25, "r²SCAN+rVV10": -0.39, "optB88-vdW": -0.31, "RPBE": 0.62}, {"member": "CO*, 8 in the cell, or 8.5 a nm²", "note": "Its own record lists doubts.", "rev-vdW-DF2": 0.77, "r²SCAN+rVV10": 0.66, "optB88-vdW": 0.58, "RPBE": 1.92}], "agreement": {"margin": 0.05, "all methods but RPBE": {"on_each_member's_sign": {"agree": 2, "disagree": 0, "too_close_to_tell": 1}, "on_each_pair's_order": {"agree": 3, "disagree": 0}}, "all methods": {"on_each_member's_sign": {"agree": 1, "disagree": 2}, "on_each_pair's_order": {"agree": 3, "disagree": 0}}, "r²SCAN+rVV10 against rev-vdW-DF2": {"on_each_member's_sign": {"agree": 2, "disagree": 0, "too_close_to_tell": 1}, "on_each_pair's_order": {"agree": 3, "disagree": 0}, "mean_difference": -0.123, "mean_absolute_difference_as_percent_of_the_mean_size": 35.2, "mean_absolute_difference_in_changes_between_members_as_percent_of_their_mean_size": 2.9}, "optB88-vdW against rev-vdW-DF2": {"on_each_member's_sign": {"agree": 2, "disagree": 0, "too_close_to_tell": 1}, "on_each_pair's_order": {"agree": 3, "disagree": 0}, "mean_difference": -0.107, "mean_absolute_difference_as_percent_of_the_mean_size": 30.5, "mean_absolute_difference_in_changes_between_members_as_percent_of_their_mean_size": 12.7}, "RPBE against rev-vdW-DF2": {"on_each_member's_sign": {"agree": 1, "disagree": 1, "too_close_to_tell": 1}, "on_each_pair's_order": {"agree": 3, "disagree": 0}, "mean_difference": 0.943, "mean_absolute_difference_as_percent_of_the_mean_size": 269.5, "mean_absolute_difference_in_changes_between_members_as_percent_of_their_mean_size": 33.3}}}]}